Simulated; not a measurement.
{"material": "Ir₂P on Si(001)", "family": "metallic compounds on silicon and germanium", "design": {"semiconductor": "Si", "face": "(001)", "contact": "Ir2P"}, "name": "Ir₂P on Si(001)", "semiconductor": "Si", "semiconductor_face": "(001)", "contact": "Ir2P", "contact_structure": "relaxed from COD 1539075", "contact_space_group": "Fm-3m", "spin": "none, so any magnetic order is left out", "terminating_element": null, "segregated_element": null, "method": "Periodic cells of alternating semiconductor and contact, each with two interfaces and its own orientation of the contact, which takes the strain. The learned potential PET-MAD chose each cell's endings and arrangement. Our DFT code then relaxed all but the semiconductor's middle in r²SCAN (PAW, 480 eV). A barrier joins r²SCAN's Fermi level to the bulk's HSE06 band edges through the electrostatic potential in that middle, with spin–orbit coupling in the valence edge. It and the interface energy are means of the cell's two interfaces. The interface energy is against the bulk semiconductor and the strained contact, whose strain energy is the learned potential's, at the chemical potentials given, which are in the middle of any range that is left free, and against the pure element for any added atoms. That with no reservoir has each cell at the potentials that favour it least, of those that the two crystals allow. A relaxation has settled once its forces are under 0.12 eV/Å and the next step promises under 0.03 eV, or once they are under 0.35 eV/Å and two steps have gained under 0.03 eV.", "check_against_measurements": {"summary": "This method failed its comparison with measurements on such contacts. Against published barriers of 12 compound contacts on Si and Ge, half of them sputtered nitrides and most with one reading, it was 0.30 eV off (root mean square). The difference between two contacts was 0.36 eV off, which is worse than the 0.26 eV of predicting none, and had the right sign in only 7 of 18 pairs that differ by 0.2 eV or more. Three of the nitrides, including the worst miss, had an amorphous layer at the interface, which the calculation lacks, but it fails without them too. SiGe and interface energies are unchecked. So these values are this method's, and aren't known to be a real contact's.", "properties": {}}, "notes": ["every interface is clean and at 0 K; the search lets the outer 3 to 4 Å of each crystal mix, which for a reactive metal can take up most or all of the contact, as that may be only 11 Å thick", "the search is short and can miss the lowest arrangement, and the barriers have no image lowering or band bending", "the k-mesh is shifted to leave out the zone's centre, so states at a band's very edge aren't sampled; a negative barrier means that the Fermi level lies in the band, and its size is rough", "VASP supplied the band edges' small steps from the k-mesh to the true extrema, and the spin–orbit shift"], "caution": "Some of these results are doubtful; see the notes after them.", "electron_barrier_eV": 0.52, "hole_barrier_eV": 0.6, "hse06_band_gap_eV": 1.12, "interface_energy_J_per_m2": 0.28, "interface_energy_with_no_reservoir_J_per_m2": 0.72, "values_are": "means over the cells", "cells_without_a_result": 0, "barrier_standard_error_eV": 0.1, "barrier_standard_error_is": "from the 0.14 eV by which such a contact's cells usually scatter", "chemical_potentials_against_the_elements_eV": {"Si": 0.0, "Ir": -0.36, "P": -0.71}, "cells": [{"contact_face": "(100)", "contact_strains_percent": [-1.9, -1.9], "area_angstrom2": 59.2, "formula": "Ir40P16Si64", "electron_barrier_eV": 0.44, "hole_barrier_eV": 0.68, "interface_energy_J_per_m2": 0.17, "k_mesh": [4, 4, 1], "largest_force_eV_per_angstrom": 0.092, "relaxation_settled": true, "thickest_mixed_layer_angstrom": 0.0, "contact_atoms": 56, "contact_atoms_over_3.6_angstrom_from_the_semiconductors": 40, "structure_from_the_learned_potential": {"lattice_angstrom": [[7.693, 0.0, 0.0], [0.0, 7.693, 0.0], [-1.936, -0.014, 34.204]], "species": ["Ir", "Ir", "Ir", "Ir", "Ir", "Ir", "Ir", "Ir", "P", "P", "P", "P", "Ir", "Ir", "Ir", "Ir", "Ir", "Ir", "Ir", "Ir", "Si", "Si", "Si", "Si", "Si", "Si", "Si", "Si", "Si", "Si", "Si", "Si", "Si", "Si", "Si", "Si", "Si", "Si", "Si", "Si", "Si", "Si", "Si", "Si", "Si", "Si", "Si", "Si", "Si", "Si", "Si", "Si", "Si", "Si", "Si", "Si", "Si", "Si", "Si", "Si", "Si", "Si", "Si", "Si", "Si", "Si", "Si", "Si", "Si", "Si", "Si", "Si", "Si", "Si", "Si", "Si", "Si", "Si", "Si", "Si", "Si", "Si", "Si", "Si", "Ir", "Ir", "Ir", "Ir", "Ir", "Ir", "Ir", "Ir", "P", "P", "P", "P", "Ir", "Ir", "Ir", "Ir", "Ir", "Ir", "Ir", "Ir", "P", "P", "P", "P", "Ir", "Ir", "Ir", "Ir", "Ir", "Ir", "Ir", "Ir", "P", "P", "P", "P"], "cartesian_positions_angstrom": [[3.851, 7.699, -14.355], [7.698, 7.699, -14.355], [7.698, 3.853, -14.355], [3.851, 3.853, -14.355], [5.775, 5.776, -14.297], [1.928, 1.929, -14.297], [5.775, 1.929, -14.297], [1.928, 5.776, -14.297], [5.772, 7.7, -12.901], [5.772, 3.854, -12.901], [1.926, 7.7, -12.901], [1.926, 3.854, -12.901], [3.849, 0.008, -11.557], [3.849, 3.854, -11.557], [7.695, 3.854, -11.557], [7.695, 0.008, -11.557], [5.772, 5.776, -11.497], [1.926, 1.93, -11.497], [5.772, 1.93, -11.497], [1.926, 5.776, -11.497], [3.848, 5.778, -10.18], [7.695, 1.932, -10.18], [3.848, 1.932, -10.18], [7.695, 5.778, -10.18], [5.772, 5.772, -8.824], [1.925, 1.925, -8.824], [5.772, 1.925, -8.824], [1.925, 5.772, -8.824], [1.926, 3.848, -7.488], [5.772, 7.695, -7.487], [5.772, 3.848, -7.487], [1.926, 7.694, -7.487], [3.848, 3.847, -6.124], [3.848, 0.001, -6.124], [0.002, 3.847, -6.125], [0.002, 0.001, -6.124], [3.846, 5.77, -4.76], [3.846, 1.923, -4.76], [0.0, 5.77, -4.76], [0.0, 1.923, -4.76], [5.77, 1.923, -3.4], [5.77, 5.77, -3.4], [1.923, 1.923, -3.4], [1.923, 5.77, -3.4], [5.77, 3.846, -2.04], [5.77, 7.693, -2.04], [1.923, 3.846, -2.04], [1.923, 7.693, -2.04], [0.0, 0.0, -0.68], [0.0, 3.846, -0.68], [3.846, 0.0, -0.68], [3.846, 3.846, -0.68], [0.0, 1.923, 0.68], [0.0, 5.77, 0.68], [3.846, 1.923, 0.68], [3.846, 5.77, 0.68], [1.923, 5.77, 2.04], [1.923, 1.923, 2.04], [5.77, 5.77, 2.04], [5.77, 1.923, 2.04], [1.923, 7.693, 3.4], [1.923, 3.846, 3.4], [5.77, 7.693, 3.4], [5.77, 3.846, 3.4], [3.846, 3.846, 4.76], [3.846, 0.0, 4.76], [0.0, 3.846, 4.76], [0.0, 0.0, 4.76], [3.846, 5.769, 6.123], [3.846, 1.922, 6.123], [7.692, 5.769, 6.124], [7.692, 1.922, 6.124], [5.768, 5.764, 7.485], [1.922, 5.763, 7.485], [1.922, 1.917, 7.485], [5.768, 1.917, 7.485], [1.921, 3.839, 8.821], [5.768, 7.686, 8.821], [5.768, 3.839, 8.821], [1.921, 7.686, 8.821], [3.843, 7.688, 10.176], [7.689, 7.688, 10.176], [7.689, 3.841, 10.176], [3.843, 3.841, 10.176], [1.92, 3.84, 11.492], [1.92, 7.687, 11.492], [5.766, 7.687, 11.492], [5.766, 3.84, 11.492], [3.842, 1.918, 11.552], [7.689, 1.918, 11.552], [3.842, 5.765, 11.552], [7.689, 5.765, 11.552], [1.919, 1.918, 12.899], [1.919, 5.764, 12.899], [5.765, 1.918, 12.899], [5.765, 5.764, 12.899], [1.919, 7.686, 14.292], [1.919, 3.84, 14.292], [5.765, 7.686, 14.292], [5.765, 3.84, 14.292], [3.842, 5.762, 14.35], [3.842, 1.916, 14.35], [7.688, 5.762, 14.35], [7.688, 1.916, 14.35], [3.84, 3.84, 15.705], [3.84, 7.686, 15.705], [7.686, 3.84, 15.705], [7.686, 7.686, 15.705], [5.763, 3.839, 17.074], [5.763, 7.686, 17.074], [1.916, 3.839, 17.074], [1.916, 7.686, 17.074], [3.84, 5.762, 17.126], [3.84, 1.916, 17.126], [7.686, 5.762, 17.126], [7.686, 1.916, 17.126], [1.916, 1.916, 18.496], [1.916, 5.763, 18.496], [5.762, 1.916, 18.496], [5.762, 5.763, 18.496]]}, "structure_relaxed_in_r2scan": {"lattice_angstrom": [[7.693, 0.0, 0.0], [0.0, 7.693, 0.0], [-1.936, -0.012, 34.229]], "species": ["Ir", "Ir", "Ir", "Ir", "Ir", "Ir", "Ir", "Ir", "P", "P", "P", "P", "Ir", "Ir", "Ir", "Ir", "Ir", "Ir", "Ir", "Ir", "Si", "Si", "Si", "Si", "Si", "Si", "Si", "Si", "Si", "Si", "Si", "Si", "Si", "Si", "Si", "Si", "Si", "Si", "Si", "Si", "Si", "Si", "Si", "Si", "Si", "Si", "Si", "Si", "Si", "Si", "Si", "Si", "Si", "Si", "Si", "Si", "Si", "Si", "Si", "Si", "Si", "Si", "Si", "Si", "Si", "Si", "Si", "Si", "Si", "Si", "Si", "Si", "Si", "Si", "Si", "Si", "Si", "Si", "Si", "Si", "Si", "Si", "Si", "Si", "Ir", "Ir", "Ir", "Ir", "Ir", "Ir", "Ir", "Ir", "P", "P", "P", "P", "Ir", "Ir", "Ir", "Ir", "Ir", "Ir", "Ir", "Ir", "P", "P", "P", "P", "Ir", "Ir", "Ir", "Ir", "Ir", "Ir", "Ir", "Ir", "P", "P", "P", "P"], "cartesian_positions_angstrom": [[3.85, 7.698, -14.383], [7.696, 7.698, -14.383], [7.696, 3.852, -14.383], [3.85, 3.852, -14.383], [5.774, 5.775, -14.284], [1.927, 1.928, -14.284], [5.774, 1.928, -14.284], [1.927, 5.775, -14.284], [5.772, 7.698, -12.908], [5.772, 3.852, -12.908], [1.925, 7.698, -12.908], [1.925, 3.852, -12.908], [3.848, 0.005, -11.566], [3.848, 3.851, -11.566], [7.694, 3.851, -11.566], [7.694, 0.005, -11.566], [5.771, 5.775, -11.492], [1.925, 1.928, -11.492], [5.771, 1.928, -11.492], [1.925, 5.775, -11.492], [3.848, 5.775, -10.181], [7.694, 1.928, -10.181], [3.848, 1.928, -10.181], [7.694, 5.775, -10.181], [5.771, 5.772, -8.815], [1.924, 1.925, -8.815], [5.771, 1.925, -8.815], [1.924, 5.772, -8.815], [1.924, 3.848, -7.487], [5.77, 7.695, -7.487], [5.77, 3.848, -7.488], [1.923, 7.695, -7.487], [3.847, 3.846, -6.128], [3.847, 0.0, -6.128], [0.0, 3.846, -6.128], [0.0, 0.0, -6.128], [3.846, 5.77, -4.76], [3.846, 1.923, -4.76], [0.0, 5.77, -4.76], [0.0, 1.923, -4.76], [5.77, 1.923, -3.4], [5.77, 5.77, -3.4], [1.923, 1.923, -3.4], [1.923, 5.77, -3.4], [5.77, 3.846, -2.04], [5.77, 7.693, -2.04], [1.923, 3.846, -2.04], [1.923, 7.693, -2.04], [0.0, 0.0, -0.68], [0.0, 3.846, -0.68], [3.846, 0.0, -0.68], [3.846, 3.846, -0.68], [0.0, 1.923, 0.68], [0.0, 5.77, 0.68], [3.846, 1.923, 0.68], [3.846, 5.77, 0.68], [1.923, 5.77, 2.04], [1.923, 1.923, 2.04], [5.77, 5.77, 2.04], [5.77, 1.923, 2.04], [1.923, 7.693, 3.4], [1.923, 3.846, 3.4], [5.77, 7.693, 3.4], [5.77, 3.846, 3.4], [3.846, 3.846, 4.76], [3.846, 0.0, 4.76], [0.0, 3.846, 4.76], [0.0, 0.0, 4.76], [3.845, 5.769, 6.128], [3.845, 1.923, 6.128], [7.691, 5.769, 6.128], [7.691, 1.923, 6.128], [5.768, 5.767, 7.486], [1.922, 5.767, 7.486], [1.922, 1.921, 7.486], [5.768, 1.92, 7.486], [1.921, 3.844, 8.812], [5.768, 7.69, 8.812], [5.768, 3.844, 8.812], [1.921, 7.69, 8.812], [3.844, 7.689, 10.177], [7.69, 7.689, 10.177], [7.69, 3.842, 10.177], [3.844, 3.842, 10.177], [1.921, 3.842, 11.488], [1.921, 7.688, 11.488], [5.767, 7.688, 11.488], [5.767, 3.842, 11.488], [3.844, 1.919, 11.562], [7.69, 1.919, 11.562], [3.844, 5.765, 11.562], [7.69, 5.765, 11.562], [1.92, 1.918, 12.903], [1.92, 5.765, 12.903], [5.766, 1.918, 12.903], [5.766, 5.765, 12.903], [1.918, 7.687, 14.278], [1.918, 3.841, 14.278], [5.765, 7.687, 14.278], [5.765, 3.841, 14.278], [3.842, 5.764, 14.377], [3.842, 1.917, 14.377], [7.688, 5.764, 14.377], [7.688, 1.917, 14.377], [3.84, 3.84, 15.717], [3.84, 7.687, 15.717], [7.687, 3.84, 15.717], [7.687, 7.687, 15.717], [5.763, 3.841, 17.071], [5.763, 7.687, 17.071], [1.916, 3.841, 17.071], [1.916, 7.687, 17.071], [3.839, 5.764, 17.152], [3.839, 1.917, 17.152], [7.686, 5.764, 17.152], [7.686, 1.917, 17.152], [1.916, 1.917, 18.506], [1.916, 5.763, 18.506], [5.762, 1.917, 18.506], [5.762, 5.763, 18.506]]}}, {"contact_face": "(100)", "contact_strains_percent": [-1.9, -1.9], "area_angstrom2": 74.0, "formula": "Ir53P20Si89", "electron_barrier_eV": 0.61, "hole_barrier_eV": 0.51, "interface_energy_J_per_m2": 0.39, "rough_electron_barriers_at_the_semiconductors_upper_and_lower_faces_from_the_field_in_its_middle_eV": [0.72, 0.5], "depth_of_the_deepest_atom_whose_bonding_differs_from_the_bulks_angstrom": 4.5, "k_mesh": [4, 4, 1], "largest_force_eV_per_angstrom": 0.053, "relaxation_settled": true, "thickest_mixed_layer_angstrom": 1.7, "contact_atoms": 73, "contact_atoms_over_3.6_angstrom_from_the_semiconductors": 46, "structure_from_the_learned_potential": {"lattice_angstrom": [[3.846, 7.693, 0.0], [-7.693, 3.846, 0.0], [3.189, -0.673, 37.096]], "species": ["Ir", "Ir", "Ir", "Ir", "Ir", "Ir", "Ir", "Ir", "Ir", "Ir", "P", "P", "P", "P", "P", "Ir", "Ir", "Ir", "Ir", "Ir", "Ir", "Ir", "Ir", "Ir", "Ir", "Si", "Si", "Si", "Si", "Si", "Si", "Si", "Si", "Ir", "Ir", "Si", "Si", "Si", "Si", "Si", "Si", "Si", "Si", "Si", "Si", "Si", "Si", "Si", "Si", "Si", "Si", "Si", "Si", "Si", "Si", "Si", "Si", "Si", "Si", "Si", "Si", "Si", "Si", "Si", "Si", "Si", "Si", "Si", "Si", "Si", "Si", "Si", "Si", "Si", "Si", "Si", "Si", "Si", "Si", "Si", "Si", "Si", "Si", "Si", "Si", "Si", "Si", "Si", "Si", "Si", "Si", "Si", "Si", "Si", "Si", "Si", "Si", "Si", "Si", "Si", "Si", "Si", "Si", "Si", "Si", "Si", "Si", "Si", "Si", "Ir", "Si", "Ir", "Si", "Si", "Si", "Si", "Si", "Si", "Ir", "Ir", "Ir", "Ir", "Ir", "Ir", "Ir", "Ir", "Ir", "P", "P", "P", "P", "P", "Ir", "Ir", "Ir", "Ir", "Ir", "Ir", "Ir", "Ir", "Ir", "Ir", "P", "P", "P", "P", "P", "Ir", "Ir", "Ir", "Ir", "Ir", "Ir", "Ir", "Ir", "Ir", "Ir", "P", "P", "P", "P", "P"], "cartesian_positions_angstrom": [[-0.021, 1.428, -16.99], [-4.632, 7.577, -17.033], [0.358, 4.129, -16.961], [-5.015, 4.871, -16.941], [-4.246, 10.266, -16.934], [-2.716, 1.818, -16.887], [-1.945, 7.19, -16.906], [-1.546, 9.887, -16.894], [0.744, 6.807, -16.868], [-2.334, 4.5, -16.867], [-6.184, 6.438, -15.644], [2.286, 7.981, -15.576], [-3.057, 8.727, -15.57], [-0.815, 5.667, -15.528], [-3.855, 3.331, -15.481], [-4.623, 7.553, -14.338], [-0.021, 1.439, -14.24], [-5.036, 4.882, -14.153], [0.335, 4.154, -14.124], [-4.261, 10.245, -14.145], [-2.707, 1.81, -13.948], [0.771, 6.824, -13.742], [-1.548, 9.862, -13.954], [-1.936, 7.132, -13.994], [-2.4, 4.467, -13.497], [-6.624, 3.747, -12.776], [2.021, 5.037, -12.714], [-0.934, 2.856, -12.6], [-3.791, 6.149, -12.602], [2.393, 7.995, -12.497], [-0.672, 5.601, -12.328], [-4.097, 3.457, -12.101], [-0.563, 8.385, -12.443], [-3.518, 8.39, -11.921], [-5.671, 5.184, -11.148], [-0.104, 0.244, -10.576], [0.013, 2.792, -10.413], [-0.04, 9.507, -10.351], [-3.762, 6.629, -10.238], [-0.027, 5.216, -10.095], [-3.805, 9.56, -9.93], [-1.87, 1.911, -9.057], [-1.968, 5.782, -8.899], [-5.619, 5.858, -8.869], [1.872, 5.739, -8.778], [-1.802, 9.624, -8.759], [-2.011, 3.816, -7.556], [1.923, 7.735, -7.535], [-1.864, 7.67, -7.461], [-5.702, 3.904, -7.478], [1.877, 3.852, -7.423], [0.037, 7.7, -6.11], [-3.838, 3.847, -6.094], [-3.832, 7.687, -6.125], [-7.676, 3.859, -6.158], [-0.078, 3.837, -6.136], [0.0, 9.616, -4.76], [-3.846, 5.77, -4.76], [-3.846, 9.616, -4.76], [0.0, 1.923, -4.76], [0.0, 5.77, -4.76], [1.923, 5.77, -3.4], [-1.923, 1.923, -3.4], [-1.923, 5.77, -3.4], [-1.923, 9.616, -3.4], [-5.77, 5.77, -3.4], [1.923, 7.693, -2.04], [-1.923, 3.846, -2.04], [-1.923, 7.693, -2.04], [-5.77, 3.846, -2.04], [-5.77, 7.693, -2.04], [-3.846, 7.693, -0.68], [-7.693, 3.846, -0.68], [0.0, 3.846, -0.68], [0.0, 7.693, -0.68], [-3.846, 3.846, -0.68], [-3.846, 9.616, 0.68], [0.0, 1.923, 0.68], [0.0, 5.77, 0.68], [0.0, 9.616, 0.68], [-3.846, 5.77, 0.68], [-1.923, 5.77, 2.04], [-1.923, 9.616, 2.04], [-5.77, 5.77, 2.04], [1.923, 5.77, 2.04], [-1.923, 1.923, 2.04], [-1.923, 7.693, 3.4], [-5.77, 3.846, 3.4], [-5.77, 7.693, 3.4], [1.923, 7.693, 3.4], [-1.923, 3.846, 3.4], [0.0, 3.846, 4.76], [0.0, 7.693, 4.76], [-3.846, 3.846, 4.76], [-3.846, 7.693, 4.76], [-3.846, 11.539, 4.76], [-0.039, 5.766, 6.221], [-0.094, 9.578, 6.063], [-3.842, 5.831, 6.169], [-3.846, 9.592, 6.195], [0.106, 1.912, 6.074], [2.595, 7.816, 7.995], [-1.916, 2.295, 7.127], [-5.763, 5.813, 7.557], [1.904, 5.667, 7.609], [-1.975, 5.781, 7.643], [-1.922, 9.6, 7.609], [-4.764, 3.86, 8.518], [-2.568, 1.504, 9.311], [-2.319, 3.774, 8.928], [-2.274, 7.716, 9.128], [-6.071, 5.718, 9.865], [-0.407, 0.466, 10.172], [2.161, 5.234, 10.052], [-0.45, 2.998, 10.199], [-2.905, 5.504, 10.309], [-0.138, 7.963, 10.495], [-5.856, 3.498, 10.601], [-4.071, 7.403, 10.781], [-1.619, 6.914, 11.824], [-3.808, 10.083, 11.612], [-2.082, 1.491, 11.68], [1.07, 3.805, 11.754], [1.165, 6.508, 11.778], [-1.055, 9.63, 11.946], [-1.745, 4.164, 11.85], [-4.463, 4.793, 11.935], [-2.68, 8.464, 13.187], [2.794, 7.68, 13.16], [-0.277, 5.377, 13.192], [-5.745, 6.119, 13.252], [-3.33, 3.066, 13.244], [-4.157, 7.279, 14.546], [-1.457, 6.903, 14.574], [-3.76, 9.98, 14.564], [-7.225, 4.97, 14.59], [0.854, 3.849, 14.597], [1.252, 6.538, 14.603], [-2.21, 1.523, 14.578], [-1.07, 9.586, 14.662], [-1.812, 4.212, 14.618], [-4.508, 4.581, 14.641], [-2.982, 5.76, 15.97], [-5.287, 8.831, 15.972], [0.089, 8.052, 15.988], [-6.056, 3.45, 16.002], [-0.678, 2.662, 15.993], [-4.523, 4.605, 17.376], [0.863, 3.824, 17.385], [-1.447, 6.901, 17.335], [-3.754, 9.987, 17.383], [-2.216, 1.51, 17.388], [-4.142, 7.297, 17.36], [1.252, 6.513, 17.404], [-1.061, 9.597, 17.407], [-7.222, 4.98, 17.41], [-1.829, 4.206, 17.382], [-2.601, 8.453, 18.752], [2.788, 7.668, 18.807], [-3.366, 3.054, 18.764], [-5.687, 6.15, 18.774], [-0.292, 5.35, 18.765]]}, "structure_relaxed_in_r2scan": {"lattice_angstrom": [[3.846, 7.693, 0.0], [-7.693, 3.846, 0.0], [3.16, -0.664, 37.133]], "species": ["Ir", "Ir", "Ir", "Ir", "Ir", "Ir", "Ir", "Ir", "Ir", "Ir", "P", "P", "P", "P", "P", "Ir", "Ir", "Ir", "Ir", "Ir", "Ir", "Ir", "Ir", "Ir", "Ir", "Si", "Si", "Si", "Si", "Si", "Si", "Si", "Si", "Ir", "Ir", "Si", "Si", "Si", "Si", "Si", "Si", "Si", "Si", "Si", "Si", "Si", "Si", "Si", "Si", "Si", "Si", "Si", "Si", "Si", "Si", "Si", "Si", "Si", "Si", "Si", "Si", "Si", "Si", "Si", "Si", "Si", "Si", "Si", "Si", "Si", "Si", "Si", "Si", "Si", "Si", "Si", "Si", "Si", "Si", "Si", "Si", "Si", "Si", "Si", "Si", "Si", "Si", "Si", "Si", "Si", "Si", "Si", "Si", "Si", "Si", "Si", "Si", "Si", "Si", "Si", "Si", "Si", "Si", "Si", "Si", "Si", "Si", "Si", "Si", "Ir", "Si", "Ir", "Si", "Si", "Si", "Si", "Si", "Si", "Ir", "Ir", "Ir", "Ir", "Ir", "Ir", "Ir", "Ir", "Ir", "P", "P", "P", "P", "P", "Ir", "Ir", "Ir", "Ir", "Ir", "Ir", "Ir", "Ir", "Ir", "Ir", "P", "P", "P", "P", "P", "Ir", "Ir", "Ir", "Ir", "Ir", "Ir", "Ir", "Ir", "Ir", "Ir", "P", "P", "P", "P", "P"], "cartesian_positions_angstrom": [[0.007, 1.416, -17.016], [-4.611, 7.576, -17.077], [0.376, 4.126, -16.98], [-4.983, 4.878, -16.96], [-4.222, 10.257, -16.939], [-2.68, 1.815, -16.848], [-1.924, 7.195, -16.894], [-1.514, 9.891, -16.939], [0.768, 6.805, -16.874], [-2.302, 4.506, -16.852], [-6.151, 6.439, -15.666], [2.328, 7.956, -15.596], [-3.021, 8.737, -15.581], [-0.786, 5.682, -15.528], [-3.84, 3.34, -15.512], [-4.589, 7.556, -14.368], [-0.001, 1.447, -14.264], [-4.992, 4.875, -14.172], [0.337, 4.156, -14.139], [-4.232, 10.243, -14.138], [-2.68, 1.82, -13.894], [0.803, 6.824, -13.732], [-1.51, 9.868, -14.007], [-1.902, 7.135, -13.966], [-2.362, 4.479, -13.496], [-6.59, 3.763, -12.818], [2.016, 5.008, -12.732], [-0.89, 2.846, -12.587], [-3.781, 6.15, -12.6], [2.424, 7.993, -12.504], [-0.642, 5.611, -12.328], [-4.067, 3.463, -12.131], [-0.534, 8.411, -12.437], [-3.588, 8.398, -11.878], [-5.639, 5.154, -11.11], [-0.045, 0.174, -10.628], [-0.004, 2.758, -10.392], [-0.056, 9.521, -10.357], [-3.787, 6.586, -10.221], [-0.034, 5.177, -10.096], [-3.817, 9.526, -9.874], [-1.886, 1.938, -9.038], [-1.972, 5.78, -8.907], [-5.59, 5.841, -8.843], [1.855, 5.736, -8.766], [-1.804, 9.617, -8.742], [-2.025, 3.832, -7.546], [1.912, 7.74, -7.539], [-1.865, 7.658, -7.456], [-5.718, 3.886, -7.463], [1.855, 3.845, -7.417], [0.036, 7.7, -6.105], [-3.848, 3.848, -6.086], [-3.842, 7.686, -6.128], [-7.693, 3.854, -6.157], [-0.089, 3.839, -6.131], [0.0, 9.616, -4.76], [-3.846, 5.77, -4.76], [-3.846, 9.616, -4.76], [0.0, 1.923, -4.76], [0.0, 5.77, -4.76], [1.923, 5.77, -3.4], [-1.923, 1.923, -3.4], [-1.923, 5.77, -3.4], [-1.923, 9.616, -3.4], [-5.77, 5.77, -3.4], [1.923, 7.693, -2.04], [-1.923, 3.846, -2.04], [-1.923, 7.693, -2.04], [-5.77, 3.846, -2.04], [-5.77, 7.693, -2.04], [-3.846, 7.693, -0.68], [-7.693, 3.846, -0.68], [0.0, 3.846, -0.68], [0.0, 7.693, -0.68], [-3.846, 3.846, -0.68], [-3.846, 9.616, 0.68], [0.0, 1.923, 0.68], [0.0, 5.77, 0.68], [0.0, 9.616, 0.68], [-3.846, 5.77, 0.68], [-1.923, 5.77, 2.04], [-1.923, 9.616, 2.04], [-5.77, 5.77, 2.04], [1.923, 5.77, 2.04], [-1.923, 1.923, 2.04], [-1.923, 7.693, 3.4], [-5.77, 3.846, 3.4], [-5.77, 7.693, 3.4], [1.923, 7.693, 3.4], [-1.923, 3.846, 3.4], [0.0, 3.846, 4.76], [0.0, 7.693, 4.76], [-3.846, 3.846, 4.76], [-3.846, 7.693, 4.76], [-3.846, 11.539, 4.76], [-0.037, 5.767, 6.238], [-0.118, 9.574, 6.071], [-3.823, 5.837, 6.16], [-3.843, 9.582, 6.184], [0.109, 1.911, 6.06], [2.596, 7.824, 7.966], [-1.928, 2.316, 7.083], [-5.77, 5.843, 7.513], [1.925, 5.656, 7.614], [-1.978, 5.815, 7.65], [-1.95, 9.601, 7.64], [-4.767, 3.892, 8.446], [-2.598, 1.514, 9.236], [-2.337, 3.794, 8.899], [-2.324, 7.709, 9.183], [-6.078, 5.739, 9.83], [-0.363, 0.469, 10.109], [2.184, 5.244, 10.047], [-0.476, 3.004, 10.182], [-2.986, 5.47, 10.327], [-0.057, 8.001, 10.536], [-5.81, 3.48, 10.536], [-4.098, 7.403, 10.864], [-1.597, 6.918, 11.733], [-3.782, 10.116, 11.572], [-1.986, 1.498, 11.613], [1.044, 3.806, 11.727], [1.195, 6.501, 11.78], [-1.032, 9.642, 11.948], [-1.773, 4.156, 11.852], [-4.514, 4.766, 11.954], [-2.643, 8.453, 13.161], [2.809, 7.678, 13.147], [-0.285, 5.374, 13.164], [-5.79, 6.117, 13.229], [-3.365, 3.108, 13.268], [-4.164, 7.271, 14.462], [-1.46, 6.902, 14.513], [-3.754, 9.978, 14.521], [-7.234, 4.974, 14.596], [0.858, 3.865, 14.57], [1.254, 6.558, 14.606], [-2.21, 1.541, 14.515], [-1.074, 9.582, 14.69], [-1.814, 4.219, 14.628], [-4.524, 4.594, 14.659], [-2.982, 5.775, 15.957], [-5.286, 8.837, 15.95], [0.108, 8.061, 15.974], [-6.076, 3.456, 16.011], [-0.67, 2.672, 15.991], [-4.53, 4.617, 17.383], [0.863, 3.825, 17.398], [-1.44, 6.922, 17.305], [-3.755, 9.991, 17.377], [-2.218, 1.523, 17.361], [-4.145, 7.305, 17.339], [1.255, 6.518, 17.423], [-1.063, 9.61, 17.435], [-7.229, 4.982, 17.456], [-1.832, 4.223, 17.392], [-2.615, 8.455, 18.751], [2.787, 7.672, 18.817], [-3.362, 3.063, 18.768], [-5.691, 6.154, 18.789], [-0.285, 5.361, 18.769]]}}], "notes_on_the_results": {"notes": ["in 1 of its 2 cells the two crystals have mixed, so the interface isn't abrupt: the barrier there is that of the mixed layer found, and not of the contact's own crystal and face, and the interface energy includes the heat of that reaction, as far as this thin cell and short search let it go", "the search could add or remove atoms at the chemical potentials given, as if from a reservoir, and the interface energy includes what that gained; had the two crystals been their only source, with pure elements left over, the same cells would give 0.72 J/m², or less if those elements reacted in turn"]}, "run_times": ["structure search with the learned potential PET-MAD, 2 runs (120 to 162 atoms): 624 to 1,203 s each on 16 vCPUs (AMD EPYC).", "r²SCAN relaxation in our DFT code, 2 runs (120 to 162 atoms): 85 to 219 s each on 16 vCPUs (AMD EPYC).", "r²SCAN single point in our DFT code (120 atoms): 705 s on 16 vCPUs (Intel Xeon).", "r²SCAN single point in our DFT code (162 atoms): 247 s on 16 vCPUs (AMD EPYC)."]}